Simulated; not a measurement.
{"formula": "CuAlO2", "space_group": "R-3m", "property": "the electronic permittivity and Born charges in a chosen functional, on the same structure", "method": {"name": "the electrons' response, starting from the crystal as relaxed in r²SCAN", "program": "our DFT code", "settings": {"functional": "r2scan"}, "run_in": "r²SCAN", "as_run": ["Our DFT code calculated the response to a field by perturbation theory in r²SCAN, on the structure from r²SCAN."], "by_quantity": ["birefringence: r²SCAN, on the structure from r²SCAN, of the electrons alone, at long wavelengths; in size", "electronic permittivity: r²SCAN, on the structure from r²SCAN", "refractive index: r²SCAN, on the structure from r²SCAN, of the electrons alone, at long wavelengths"], "in_general": "Perturbation theory in the chosen functional, with no U, gives the electrons' response to a uniform field, with local fields and exchange and correlation. The structure and magnetic order stay the ground state's, so a difference between functionals is the electrons' alone. Against about 20 crystals' measurements, the mean permittivity in PBEsol was typically 10% high, in r²SCAN 4% high and in HSE06 2% off, more at narrow gaps. Our DFT code, or in a repeat VASP, gives the permittivity and the Born charges, and our own scripts impose the crystal's symmetry and the charges' sum rule, and take square roots for the indices."}, "notes": ["Our DFT code calculated the response to a field by perturbation theory in r²SCAN, on the structure from r²SCAN."], "structure": {"cell": {"a": 2.845, "c": 16.943}, "sites": [["Cu", "3a", 0, 0, 0], ["Al", "3b", 0, 0, 0.5], ["O", "6c", 0, 0, 0.1098]], "relaxed_in": "r²SCAN", "starting_structure": "a calculated one from the Materials Project"}, "values": {"electronic_permittivity_in_r²SCAN": 5.25, "refractive_index_in_r²SCAN": 2.292, "birefringence_in_r²SCAN": 0.358}, "notes_on_the_results": {"notes": ["Electronic permittivity ε∞, with the ions held: 5.78 in the plane of a and b and 4.19 along c, with a mean of 5.25. Well below the gap and above the vibrations, the mean gives a refractive index of 2.292, and the birefringence is 0.358, with the lower index for a field along c.", "Born charges in e, as means over directions: Cu +1.08 (principal values +0.85, +0.85 and +1.52), Al +3.03, O −2.06."]}, "run_times": {"this_calculation": ["Our DFT code, r²SCAN single point (4 atoms, 400 k-points): 4 s on 4 vCPUs (AMD EPYC).", "Our DFT code, r²SCAN DFPT permittivity and Born charges with their ground state (4 atoms, 400 k-points, 400-point k-mesh for the density and further k-points of its own for the field's response): 10 s on 4 vCPUs (Intel Xeon).", "Together these used 56 vCPU-seconds."]}}